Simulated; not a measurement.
{"formula": "TlAg2InBr6", "space_group": "R3", "property": "spin–orbit splittings at the band edges", "method": {"name": "r²SCAN with spin–orbit coupling", "program": "dft", "known_error": "In our tests on 11 semiconductors with no atom heavier than tellurium, r²SCAN's split-off energies were typically 5% under the measured ones (in Carrier and Wei, arXiv:cond-mat/0403409), while its gaps are usually too narrow, and its spin splittings have had only one test against measurement (Sakano et al., arXiv:1205.3005)."}, "notes": ["The bands, and so the gap, were made self-consistent with spin–orbit coupling, with no atom moved.", "Coordinates of k are in the reciprocal axes of the conventional cell.", "The remaining notes are on the crystal's structure and ground state.", "r²SCAN+rVV10 puts Cu's and Ag's filled d levels too high, so such a compound's gap is typically 1 to 2 eV too narrow, and can close."], "structure": {"cell": {"a": 7.158, "c": 20.07}, "sites": [["Tl", "3a", 0, 0, 0], ["Ag", "3a", 0, 0, 0.1777], ["Ag", "3a", 0, 0, 0.7025], ["In", "3a", 0, 0, 0.5185], ["Br", "9b", 0.0141, 0.3225, 0.4449], ["Br", "9b", 0.0727, 0.7297, 0.2677]], "relaxed_in": "r²SCAN+rVV10", "starting_structure": "a calculated one from the Alexandria database"}, "values": {"r²SCAN_gap_without_the_coupling_eV": 1.94, "r²SCAN_gap_with_the_coupling_eV": 1.92, "valence_top_at": "near k = (0, 0.44, 0.85)", "conduction_bottom_at": "zone-boundary point k = (0, 0, 1.5)", "valence_spin_splitting_meV": 12, "valence_spin_splitting_coefficient_α_eV_Å": 0.12, "conduction_spin_splitting_meV": 0, "conduction_spin_splitting_coefficient_α_eV_Å": "under 0.05"}, "ground_state": {"method": "r²SCAN+rVV10", "program": "dft", "energy_above_hull_meV_per_atom": 41, "magnetic_order": "none"}, "notes_on_the_results": {"notes": ["Without the coupling, neither edge is a threefold level that lies clear of the other bands, so no split-off energy is given.", "Spins at the valence edge: the band's two branches lie 12 meV apart. The edge lies 0.074 Å⁻¹ from the zone-boundary point k = (0, 0.5, 1), where time reversal makes them meet, and 1.7 meV higher than the band there. Near that point they part by 2αk, with a linear coefficient α of 0.12 eV Å along [1 −1 1] and 0.08 across it. The spins mix Rashba's pattern with a radial one. Their component along any one axis makes up at most 60% of their squared length, with each direction of k weighted by its splitting squared. The points that are equivalent to it, or nearly, have other axes, and over them all the share is 50%. Rashba's pattern makes up 31% of the spins' squared length, with the same weights.", "Spins at the conduction edge: the band's two branches lie within 1 meV of each other. Near the zone-boundary point k = (0, 0, 1.5) they have no splitting that is linear in k, or one with a coefficient under 0.05 eV Å. The fit gives about 0.044, which is too small to be resolved here."]}, "run_times": {"this_property": ["r²SCAN single point, 2 runs (10 atoms): 13 s (50 k-points) and 26 s (162 k-points) on 4 vCPUs (Intel Xeon).", "r²SCAN single point with band energies, 3 runs (10 atoms, 50 k-points): from 11 s (bands at 7 k-points) to 16 s (bands at 15 k-points) on 4 vCPUs (Intel Xeon), summing to 43 s.", "r²SCAN+SOC single point with band energies (10 atoms, 50 k-points, with a search for the band edges over many further k-points): 45 s on 16 vCPUs (Intel Xeon).", "Together these used 17 vCPU-minutes."]}}